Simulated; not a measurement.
{"formula": "Ca2Ga3Ge", "space_group": "Cm", "property": "plasma frequency and Fermi velocity", "method": {"name": "r²SCAN", "program": "The DFT code and BoltzTraP2 26.3.1", "known_error": "In our tests on 28 metals, its plasma frequencies missed the measured ones by 13% in the median and were mostly too high, most of all in the magnets Fe and FeSn, at 1.7 and 2.6 times the measured."}, "notes": ["BoltzTraP2 interpolated the bands from 1224 irreducible k-points. The sums over the Fermi surface are at 300 K, without spin–orbit coupling. The plasma frequency is Drude's, unscreened. All electrons are taken to have one mean free path λ, which isn't calculated. Correlations that make electrons heavier are left out."], "values": {"plasma_frequency_eV": 3.59, "rms_fermi_velocity_1e5_m_per_s": 5.53, "resistivity_times_mean_free_path_1e-16_ohm_m2": 22.5, "lowest_plasma_frequency_eV": 3.02, "highest_plasma_frequency_eV": 4.06, "resistivity_times_mean_free_path_along_best_axis_1e-16_ohm_m2": 18.9, "resistivity_times_mean_free_path_along_worst_axis_1e-16_ohm_m2": 27.5}, "structure": {"cell": {"a": 10.724, "b": 4.333, "c": 7.11, "beta": 129.65}, "sites": [["Ca", "2a", 0, 0, 0], ["Ca", "2a", 0.1207, 0, 0.6257], ["Ga", "2a", 0.3924, 0, 0.5906], ["Ga", "2a", 0.4053, 0, 0.2321], ["Ga", "2a", 0.7225, 0, 0.3999], ["Ge", "2a", 0.7197, 0, 0.02]], "relaxed_in": "r²SCAN", "starting_structure": "a calculated one from the Alexandria database"}, "ground_state": {"method": "r²SCAN", "program": "dft", "energy_above_hull_meV_per_atom": 76, "magnetic_order": "none"}, "notes_on_the_results": {"notes": ["The plasma frequency is 4.06 eV at 5° from the normal to the bc plane, 3.60 along b and 3.02 at 5° from c, with a root mean square of 3.59. On their own k-mesh, these sums have 0.34 states per eV and atom at the Fermi level.", "The resistivity times λ is 18.9 × 10⁻¹⁶ Ω m² at 6° from the normal to the bc plane, 22.5 along b and 27.5 at 6° from c, with a harmonic mean of 22.5.", "The remaining notes are on the crystal's structure and ground state.", "Another structure of this formula, one from Alexandria in space group Pmm2, lies 73 meV per atom below the crystal."]}, "run_times": {"this_property": ["r²SCAN single point with band energies (6 atoms, 360 k-points, bands at 163 k-points): 57 s on 4 vCPUs (Intel Xeon).", "r²SCAN single point with band energies, 4 runs (6 atoms, 360 k-points): from 12 s to 56 s (both of those: bands at 320 k-points) on 16 vCPUs, summing to 1.8 min.", "BoltzTraP2, band interpolation and Boltzmann transport, 3 runs (6 atoms, 4 bands): from 3 s (163 irreducible k-points) to 9 s (1,224 irreducible k-points) on 4 vCPUs (AMD EPYC), summing to 16 s.", "Together these used 33 vCPU-minutes."]}}